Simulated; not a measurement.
{"formula": "Ba8Bi5F", "space_group": "I-4", "property": "band gap", "method": {"name": "HSE06, without phonons or spin–orbit coupling, but for the values that name the coupling", "program": "dft", "known_error": "In our tests on 56 compounds of Tl, Pb or Bi, HSE06 without spin–orbit coupling missed the measured gap by 0.5 eV on average, and was usually too wide."}, "notes": ["The change that spin–orbit coupling makes to the gap is from HSE06 made self-consistent with it.", "The gap with the coupling is the one to compare with measurement.", "In our tests on 16 gaps under 4 eV, HSE06 with the coupling was 0.2 eV narrower than measured on average, and it can be 1 eV narrower in an ionic crystal.", "The remaining notes are on the crystal's structure and ground state.", "The ground state's two gaps alone don't show whether spin–orbit coupling has inverted the bands."], "caution": "Some of these results are doubtful; see the notes after them.", "structure": {"cell": {"a": 10.367, "c": 10.703}, "sites": [["Ba", "8g", 0.0642, 0.1961, 0.2963], ["Ba", "8g", 0.0779, 0.3161, 0.9276], ["Bi", "2a", 0, 0, 0], ["Bi", "8g", 0.1255, 0.2485, 0.6161], ["F", "2c", 0, 0.5, 0.25]], "relaxed_in": "r²SCAN+rVV10", "starting_structure": "a calculated one from the Alexandria database"}, "values": {"band_gap_eV": 0.87, "gap_type": "direct", "valence_top_at": "Γ", "conduction_bottom_at": "Γ", "least_direct_gap_eV": 0.87, "band_gap_with_spin_orbit_eV": 0.42, "least_direct_gap_with_spin_orbit_eV": 0.42}, "ground_state": {"method": "r²SCAN+rVV10", "program": "dft", "energy_above_hull_meV_per_atom": 99, "band_gap_eV": 0.68, "band_gap_with_spin_orbit_eV": 0.29, "magnetic_order": "none"}, "notes_on_the_results": {"notes": ["In so narrow a gap the coupling may have inverted the bands, which this calculation doesn't check."]}, "run_times": {"this_property": ["HSE06 single point with band energies, 3 runs (14 atoms): from 11 s (2×2×2 k-mesh, bands at 1 k-point) to 40 s (3×3×3 k-mesh, bands at 4 k-points) on 16 vCPUs (AMD EPYC), summing to 89 s.", "HSE06+SOC single point (14 atoms, 16 k-points): 94 s on 32 vCPUs (AMD EPYC).", "HSE06+SOC single point with band energies (14 atoms, 16 k-points, bands at 3 k-points): 2.7 min on 32 vCPUs (AMD EPYC).", "Together these used 2.7 vCPU-hours."]}}